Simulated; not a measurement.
{"defect": "a vacancy of O", "place": "6.8 Å from the electrode's outer plane at interface 1, in the orthorhombic Hf₀.₅Zr₀.₅O₂", "stack": "orthorhombic Hf₀.₅Zr₀.₅O₂ between TiN(111) electrodes", "series": ["A vacancy of O (3-fold in the interior), in a stack of orthorhombic Hf₀.₅Zr₀.₅O₂ between TiN(111) electrodes, by its depth"], "model": "The clean cell has 356 atoms and an area of 160 Å², with sides of 15.2 and 10.5 Å. It repeats the electrode and the oxide with no vacuum, so it's a shorted capacitor with two interfaces, whose outer planes of metal are 17.9 Å apart. The electrode is 7 atomic planes of rock-salt TiN(111), ending in Ti. It's strained by +1.6% and +1.3% in the plane, to fit the oxide, which has r²SCAN's lattice. The oxide has its exact formula, with no further oxygen for the electrode. Its interior is polarised across the layers, from interface 2 towards interface 1, and its planes of Hf and Zr alternate. From interface 1 to 2, its planes of 12 cations have 12, 24, 24, 24, 24, 24 and 12 O atoms before, between and after them. The learned potential PET-MAD annealed its faces from 2200 K, with springs that kept the electrode whole and the layers from mixing. r²SCAN took the lowest of 3 such stacks, tried 28 local disturbances on it (none of the last round lowered it by over 0.06 eV), and relaxed its atoms and period. It is one model, and a real interface has many structures.", "method": "Plane-wave PAW DFT, with waves that fade out about a cutoff of 510 eV and end at 561, a shifted 2×2×1 k-mesh and 0.2 eV of Gaussian smearing, extrapolated to none. The meta-GGA r²SCAN and the screened hybrid HSE06 each relaxed all the atoms, and the meta-GGA LAK is a single point on r²SCAN's structures. Each functional's last run had a search for lower electronic states, and a free spin unless a note says otherwise. A hybrid gives the oxide the widest gap of these, and is the least suited to the metal. The learned potential PET-MAD relaxed 8 starts at this site. r²SCAN relaxed 2 of the resulting forms and the unrelaxed site, and then the lowest with its ions moved as for a higher and a lower charge. HSE06 began from r²SCAN's lowest, from any near rival of another charge, from the unrelaxed site, and with those moves if a level lay near the Fermi level. Before r²SCAN's lowest form was chosen, another learned potential relaxed 64 distortions of the best so far, and r²SCAN relaxed 3 of the new forms that it gave. The lattice is the clean stack's. Every formation energy includes r²SCAN's step to a 4×4×1 mesh, which is +0.01 eV. The oxide's band edges are its bulk's in the same functional, lined up by the potential at its inner atoms. The cell is neutral, so any charge on the defect comes from the electrodes, whose Fermi level sets it. Every value is for this cell's 6.3 × 10¹³ defects per cm², with no correction to a lone defect. Inside the oxide that density favours smaller charges, lowers a positive defect's levels and raises a negative one's. No value has vibrations or temperature.", "known_errors": "Against 10 measured barriers for electrons, in stacks with stoichiometric interfaces, HSE06 was 1.34 eV off on average (42% of their size), mostly too low. That failed our check, as it did no better between like cases than predicting no change. Against 8 measured barriers for electrons, in stacks with oxidised interfaces, HSE06 was 0.80 eV off on average (25% of their size), mostly too low. That failed our check, as it did no better between like cases than predicting no change. A defect's shift of the barrier had the measured sign in 9 of 9 cases in HSE06, as a median over sites, though 7 of those medians were under 0.1 eV. No formation energy or size of a shift was checked. Where this model's barriers differ from a real gate's, a defect inside the oxide can take another charge there, and its energy differs by about its charge times that. In r²SCAN, doubling the cell's area (at one k-point) lowered the formation energies of charged defects inside the oxide by 0.07 to 0.21 eV in HfO₂ (four cases, averaging 3.5% of their mean size) and by 0.4 to 0.5 eV in SiO₂ (three, 23%). It moved two in amorphous Al₂O₃ by −0.1 and +0.7 eV, the second of which had rebuilt the small cell's glass, and two at an interface by up to 0.06 eV. A harder search, from other random starts, agreed within 0.02 eV in 22 of 23 sampled cases, and lowered one O vacancy in a glass by 1.4 eV (23%). Both used only PET-MAD. Further starts from another learned potential lowered 5 of 50 cases by over 0.1 eV, by a median of 0.4 eV (19%) and up to 4.8, and the method says whether this case had those. No search annealed, so a lower form can still be missed, above all in a glass.", "notes": ["In LAK and r²SCAN the oxide's inner atoms hold a little charge at the Fermi level, in the tails of the electrode's states or in states of their own.", "In LAK and r²SCAN the spins of far atoms differ from the clean stack's, which adds noise to that energy.", "HSE06 gave no result. It ran out of memory or crashed, on the largest machine too."], "conventions": "A formation energy exchanges atoms with O₂ molecules. Edges and peaks count from the Fermi level, and the near atoms' places from the defect, with z rising through the oxide from interface 1 to 2. The barrier runs from the Fermi level to the oxide's conduction edge, and HSE06's is for its own relaxed stack. The bands' shift fades towards a far electrode because the two are shorted. A peak is one in the density of Kohn–Sham states on the oxide's atoms near the defect, between −5 and +2.8 eV, and isn't a charge transition level. An orbital of both spins that lay wholly on those atoms would count as two states. The defect's charge state counts from the clean site, and is inferred from the count of electrons, the spin and the electrode's gain of Bader electrons, where those agree. Other charge states are given if they were found within 0.7 eV in r²SCAN, or 0.35 in HSE06. The electrode's gain is a tenth to four fifths of the charge, since the oxide's polarisation offsets part of it, and its outer layer can take part. The energy of moving this site's O atom elsewhere is the vacancy's formation energy plus that of the O in its new place, in a separate cell with r²SCAN's structure, so the two don't interact. A negative scavenging energy means that the electrode's interior would take it. An O that is added at the interface often takes another's site and pushes that one along it or into the oxide, so its energy depends on this model's structure.", "the_site_in_the_clean_stack_in_r²SCAN": [{"atom": "O214", "bonds_angstrom": ["Zr 2.03", "Zr 2.13", "Hf 2.19"], "bader_charge": -1.34}], "formation_energy_eV": {"LAK": 6.5, "r²SCAN": 6.59}, "inferred_charge_state": {"LAK": "not clear", "r²SCAN": "not clear"}, "scavenging_energies_eV": {"between the electrode's inner atoms": {"LAK": 8.01, "r²SCAN": 7.74}, "in a vacancy of N that the electrode already has": {"LAK": 1.74, "r²SCAN": 1.72}}, "moving_its_O_to_the_nearer_interface_eV": {"LAK": 0.67, "r²SCAN": 0.74}, "electron_barrier_of_the_clean_interface_eV": {"LAK": 0.5, "r²SCAN": 0.49}, "agreement_of_the_functionals": {"formation_energy": "the same sign in all, with a spread of 0.09 eV, or 1% of its mean size"}, "relaxed_structure": {"r²SCAN": {"bonds_angstrom": {"Zr226": {"O250": 2.07, "O240": 2.12, "O201": 2.14, "O213": 2.16, "O203": 2.28, "O237": 2.4}, "Zr225": {"O215": 2.0, "O249": 2.14, "O241": 2.17, "O207": 2.18, "O206": 2.28, "O244": 2.3}, "Hf191": {"O177": 2.03, "O178": 2.04, "O204": 2.14, "O172": 2.15, "O207": 2.18, "O167": 2.18}}, "distances_across_the_vacancy_angstrom": {"Zr225–Hf191": {"now": 3.36, "clean": 3.37}, "Zr226–Zr225": {"now": 3.6, "clean": 3.68}, "Zr226–Hf191": {"now": 3.82, "clean": 3.83}}, "largest_move_of_a_host_atom_angstrom": {"within 5 Å": 0.12, "beyond": 0.04}, "near_atoms_angstrom": {"Zr226": [-1.67, 0.7, 0.8], "Zr225": [0.91, -1.81, 0.58], "Hf191": [0.98, 0.42, -1.94], "O177": [-0.1, -1.28, -2.2], "O207": [2.33, -0.74, -0.69], "O213": [-0.71, 2.44, -0.03], "O249": [-0.15, -1.22, 2.34], "O204": [1.93, 1.89, -0.7], "O215": [-0.77, -2.73, 0.01], "O203": [-2.75, -0.9, -0.42], "O250": [-0.72, 1.4, 2.5], "O244": [2.35, -0.6, 1.92], "O178": [-0.59, 1.46, -2.7], "Hf263": [0.96, 0.47, 3.12], "Hf189": [-1.82, -2.24, -1.75], "O239": [1.94, 2.07, 1.9], "Zr230": [3.27, 0.82, 0.61], "O240": [-2.8, -0.56, 2.09], "O201": [-3.08, 1.72, -0.43], "O206": [1.93, -3.4, -0.69], "O172": [2.12, -0.84, -3.26], "O241": [1.94, -3.19, 1.9], "O167": [2.09, 1.76, -3.25], "O237": [-3.12, 2.08, 2.12]}}}, "other_minima_without_the_electronic_search": {"r²SCAN": [{"eV_higher": 0.24}, {"eV_higher": 0.37, "spin_in_the_oxide_muB": 0.9}]}, "electrons": {"LAK": {"oxide_edges_nearest_the_defect_in_the_clean_stack_eV": {"valence": -4.07, "conduction": 0.51}, "those_edges_as_the_layer_of_defects_shifts_them_eV": {"valence": -4.06, "conduction": 0.52}, "peaks_that_it_adds_in_that_gap": [{"eV": -0.99, "state": "filled", "states_on_the_near_atoms": 1.8, "mostly_on": ["Zr226", "Zr225", "Hf191"]}], "bader_electrons_gained_by_the_electrode": 0.0, "bader_charges": {"Zr226": 2.21, "Zr225": 2.23, "Hf191": 2.55}, "their_changes_from_the_clean_stack": {"Zr226": -0.51, "Zr225": -0.5, "Hf191": -0.2}, "spin_on_the_near_atoms_muB": 0.01, "shift_of_the_oxide's_bands_eV_by_distance_from_that_interface": {"4 Å": 0.01, "7 Å": 0.01, "10 Å": 0.01, "12 Å": 0.01, "15 Å": 0.01}}, "r²SCAN": {"oxide_edges_nearest_the_defect_in_the_clean_stack_eV": {"valence": -3.94, "conduction": 0.51}, "those_edges_as_the_layer_of_defects_shifts_them_eV": {"valence": -3.93, "conduction": 0.52}, "peaks_that_it_adds_in_that_gap": [{"eV": -0.85, "state": "filled", "states_on_the_near_atoms": 1.7, "mostly_on": ["Zr226", "Zr225", "Hf191"]}], "bader_electrons_gained_by_the_electrode": 0.02, "bader_charges": {"Zr226": 2.21, "Zr225": 2.22, "Hf191": 2.48}, "their_changes_from_the_clean_stack": {"Zr226": -0.48, "Zr225": -0.46, "Hf191": -0.22}, "spin_on_the_near_atoms_muB": 0.0, "shift_of_the_oxide's_bands_eV_by_distance_from_that_interface": {"4 Å": 0.01, "7 Å": 0.01, "10 Å": 0.01, "12 Å": 0.01, "15 Å": 0.01}}}, "run_times": ["search of the defect's forms with the learned potential PET-MAD, 5 runs (355 to 357 atoms): 161 to 655 s each on 16 vCPUs (AMD EPYC, Intel Xeon).", "relaxation with r²SCAN (356 atoms): 15 s on one H200.", "single point with r²SCAN, 8 runs (355 to 357 atoms): 2,602 to 3,991 s each on 32 vCPUs (AMD EPYC, Intel Xeon).", "relaxation with r²SCAN, 26 runs (355 to 357 atoms): 1,286 to 5,682 s each on 32 vCPUs (AMD EPYC, Intel Xeon).", "relaxations with a learned potential, and not DFT, 5 runs (355 to 357 atoms): 7 to 20 s each on one shared H100.", "single point with r²SCAN, 6 runs (355 to 357 atoms): 102 to 243 s each on one H200.", "single point with HSE06, 9 runs (355 to 357 atoms): 126 to 2,699 s each on one H200.", "relaxation with HSE06, 6 runs (355 to 356 atoms): 207 to 368 s each on one H200.", "single point with HSE06, with no result as it ran out of memory: 1,489 s on one H100.", "run in the DFT code that needed a larger machine (355 atoms): 6,561 s on 60 vCPUs (Intel Xeon).", "single point with LAK, 8 runs (355 to 357 atoms): 3,386 to 7,638 s each on 32 vCPUs (AMD EPYC, Intel Xeon).", "survey of an interstitial's places with the learned potential PET-MAD, 2 runs (357 atoms): 151 to 595 s each on 16 vCPUs (AMD EPYC, Intel Xeon).", "single point with PBEsol, 5 runs (355 to 357 atoms): 561 to 2,177 s each on 32 vCPUs (AMD EPYC, Intel Xeon)."]}